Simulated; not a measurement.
{"property": "how strain changes a hop's barrier", "host": "wurtzite AlN", "formula": "AlN", "defect": "Sn on a site of Al paired with a vacancy of Al", "symbol": "Sn_Al–v_Al", "method": "Plane-wave PAW DFT, in a supercell of 160 sites with one k-point away from Γ, Gaussian smearing of 0.01 eV and no symmetry, at 0 K and without vibrations, dispersion or spin–orbit coupling. The starts are the lowest form and the highest saddle of the lowest path for long-range travel that a search with elastic bands had found in r²SCAN, without strain and with an older build. That path keeps the vacancy within 4.4 Å of the guest. r²SCAN relaxed the atoms to 0.005 eV/Å without strain, and to 0.01 at each strain of the series. The saddle, to twice those forces, came from a minimum-mode search that tested its curvature and order once but not its ends, and was mostly followed by relaxations across that mode and our own Newton steps along it. HSE06 and PBEsol each moved the atoms again, without strain. Each method has its own lattice and elastic constants, and its cutoff's middle is 570 eV in r²SCAN, 510 eV in HSE06 and 510 eV in PBEsol. Each relaxed cell was searched for lower electronic states. A strained one starts from the unstrained structure and magnetic order, so another form may come lower under strain. Dipoles come from the stress less the perfect supercell's, averaged over the defect's own symmetry. Charged formation energies have Kumagai and Oba's correction, with r²SCAN's static permittivity and its slope in the strain. Their dipoles take the band edge's own slope, in place of the program's estimated offset. A barrier is a plain difference of energies.", "known_error": "This kind missed its check against measurements. The main methods missed five measured migration volumes, all small, by 93% of their mean size on average. Only one was in a host with a gap, germanium, where r²SCAN has the right sign but over twice the size. No saddle's anisotropy was checked. A migration volume can depend on the supercell's size, mostly in oxides and Ge. In r²SCAN a larger supercell changed 13 of 77 migration volumes by over 10% and 0.5 Å³, with a median of 19% among those. Ten of them were among the 32 in oxides, and two among the five in Ge.", "definitions": "Strain and stress are positive in tension. The conventional cell's a lies along x and its b in the plane of x and y, and tensors are listed as xx, yy, zz, yz, xz and xy. The elastic dipole is minus the formation energy's slope in the strain, with the atoms' chemical potentials fixed. The relaxation volume is that energy's slope in the pressure, where 1 Å³ is 6.24 meV/GPa. It's the crystal's change of volume at a fixed number of sites. An atom's listed neighbours are only its nearest, and may leave out bonds that are over about a tenth longer. So these volumes and the series leave out the new site that a vacancy's atom may take elsewhere, which its formation volume and enthalpy would include. A charged defect's values depend on where its electrons go, and have the Fermi level tied to the valence band's top unless they name the conduction band. Where a strain splits either edge, dipoles and slopes take its mean. The barrier is the saddle's energy over the lowest form's, which needn't lie beside it, and leaves out the defect's formation. The migration dipole is the saddle's less the mean over the lowest form's orientations, and a positive migration volume means that pressure raises the barrier. Under biaxial strain the crystal is a film on the named plane with a free face, and under uniaxial stress a bar along the named direction with free sides, both by linear elasticity. Slopes are for the printed orientation under each equivalent plane or direction. The series takes at each sign the one that lowers the energy most, as if the defect could turn, and does so for the form and the saddle separately, so it gives the easiest copy of this hop, which needn't be enough for long-range travel. The barrier's slopes hold only while a strain splits the lowest form's orientations by less than kT.", "notes": ["Another form lay within 0.15 eV of the lowest, and could fall below it under strain.", "Another path's top lay within 0.15 eV of this saddle, and could come lower under strain.", "This charge needn't be the stable one at a given Fermi level.", "Without strain, one such path runs only within one plane, or any equivalent one, and the search found none as low that spreads further."], "host_crystal": {"space_group": "P6_3mc", "a_b_c_Å": {"r²SCAN": [3.107, 3.107, 4.979], "HSE06": [3.105, 3.105, 4.968], "PBEsol": [3.113, 3.113, 4.982]}, "volume_per_atom_Å3": {"r²SCAN": 10.41, "HSE06": 10.37, "PBEsol": 10.45}, "bulk_modulus_GPa": {"r²SCAN": 210, "HSE06": 212, "PBEsol": 200}, "elastic_constants_in_r²SCAN_GPa": {"C11": 407, "C12": 137, "C13": 105, "C33": 383, "C44": 123, "C66": 135}, "band_gap_eV": {"r²SCAN": 4.91, "HSE06": 5.62, "PBEsol": 4.11}, "gap_under_pressure_meV_per_GPa": {"r²SCAN": 42.1, "HSE06": 43.7, "PBEsol": 41.2}}, "lowest_form": {"charge": -2, "net_spin_μB": 0, "structure_in_r²SCAN": {"point_group_within_0.1_Å": "m", "in_words": "One Sn has 4 N at 1.96 to 2.08 Å, and lies 0.17 Å from a site of Al, which in the perfect crystal has 4 neighbours at a mean 1.89 Å. A site of Al, which in the perfect crystal has 4 neighbours at a mean 1.89 Å, is empty, with 3 N at 2.03 to 2.10 Å and 1 N at 2.35 Å from its middle. The host's other largest moves are N by 0.44 Å.", "nearest_atoms_Å": ["Sn -0.74 0.43 -1.17", "N -0.98 0.57 0.77", "N 0.88 -0.51 -1.96", "N -2.44 -0.49 -1.94", "N -0.80 2.36 -1.94", "N 2.46 0.57 0.53", "N 0.74 -2.42 0.52", "N 0.74 -0.43 3.52"]}, "Bader_charges_and_volumes_in_r²SCAN": "Sn +2.04 e and 12.8 Å³; the perfect host's Al +2.50 e and 3.7 Å³; the perfect host's N -2.50 e and 17.1 Å³", "elastic_dipole_eV": {"r²SCAN": [25.7, 25.8, -0.8, 1.3, -2.2, 0.1], "HSE06": [26.2, 26.3, -0.5, 1.2, -2.1, 0.1], "PBEsol": [24.4, 24.4, -2.1, 1.1, -1.9, 0.1]}, "relaxation_volume_Å3": {"r²SCAN": 12.1, "HSE06": 12.2, "PBEsol": 11.5}, "relaxation_volume_with_the_Fermi_level_at_the_conduction_band_Å3": {"r²SCAN": -1.4, "HSE06": -1.8, "PBEsol": -1.7}}, "saddle": {"charge": -2, "net_spin_μB": 0, "structure_in_r²SCAN": {"point_group_within_0.1_Å": "1", "in_words": "One Sn has 4 N at 1.96 to 2.08 Å, and lies on a site of Al, which in the perfect crystal has 4 neighbours at a mean 1.89 Å. One Al lies between the sites, with 2 N at 1.74 to 1.83 Å. A site of Al, which in the perfect crystal has 4 neighbours at a mean 1.89 Å, is empty, with 3 N at 1.95 to 1.97 Å and 1 N at 2.27 Å from its middle. A site of Al, which in the perfect crystal has 4 neighbours at a mean 1.89 Å, is empty, with 1 N at 1.85 Å and 3 N at 2.01 to 2.21 Å from its middle. The host's other largest moves are N by 0.37 Å and N by 0.33 Å.", "nearest_atoms_Å": ["Sn -1.75 -1.69 1.03", "Al 0.69 0.74 -0.60", "N 1.44 -0.05 0.74", "N -0.38 1.05 -2.06", "N 2.81 0.99 -1.96", "N -1.86 0.12 0.29", "N -0.14 2.73 0.27", "N 1.30 -1.89 -2.07", "N -0.13 -2.75 0.41", "N -1.80 -1.78 3.08", "N -3.44 -2.73 0.41", "N -0.26 0.92 3.31"]}, "Bader_charges_and_volumes_in_r²SCAN": "Sn +2.05 e and 12.6 Å³; Al +2.45 e and 4.7 Å³", "elastic_dipole_eV": {"r²SCAN": [23.9, 27.1, 0.9, -5.6, 7.8, 1.9], "HSE06": [24.0, 27.3, 0.8, -5.6, 8.0, 2.0], "PBEsol": [21.9, 25.1, -1.6, -5.2, 7.7, 1.9]}, "relaxation_volume_Å3": {"r²SCAN": 12.4, "HSE06": 12.3, "PBEsol": 11.2}, "relaxation_volume_with_the_Fermi_level_at_the_conduction_band_Å3": {"r²SCAN": -1.1, "HSE06": -1.7, "PBEsol": -2.0}}, "hop": {"largest_moves_between_its_ends": "Al by (1.5, -0.9, -2.4) Å", "barrier_eV": {"r²SCAN": 2.71, "HSE06": 2.71, "PBEsol": 2.5}, "migration_dipole_eV": {"r²SCAN": [-1.9, 1.4, 1.7, -5.6, 7.8, 1.9], "HSE06": [-2.2, 1.1, 1.3, -5.6, 8.0, 2.0], "PBEsol": [-2.5, 0.7, 0.5, -5.2, 7.7, 1.9]}, "migration_volume_Å3": {"r²SCAN": 0.4, "HSE06": 0.1, "PBEsol": -0.3}, "slopes_of_the_barrier": {"meV_per_%_of_biaxial_strain": {"(0 0 1)": {"r²SCAN": 14, "HSE06": 18, "PBEsol": 20}}, "meV_per_%_of_strain_under_uniaxial_stress": {"[1 0 0]": {"r²SCAN": 26, "HSE06": 28, "PBEsol": 28}, "[1 1 0]": {"r²SCAN": -27, "HSE06": -27, "PBEsol": -25}, "[0 1 0]": {"r²SCAN": 16, "HSE06": 19, "PBEsol": 19}}}, "classical_rates_with_an_assumed_prefactor_of_1e13_per_s": {"at_400_°C": {"log10_of_hops_per_s": {"r²SCAN": -7.3, "HSE06": -7.3, "PBEsol": -5.7}, "factor_at_1_GPa_of_pressure": {"r²SCAN": 0.96, "HSE06": 0.99, "PBEsol": 1.0}, "range_of_the_methods_in_decades": 1.6}, "at_1000_°C": {"log10_of_hops_per_s": {"r²SCAN": 2.3, "HSE06": 2.3, "PBEsol": 3.1}, "factor_at_1_GPa_of_pressure": {"r²SCAN": 0.98, "HSE06": 0.99, "PBEsol": 1.0}, "range_of_the_methods_in_decades": 0.8}}}, "agreement_of_the_methods": "Each of the defect's volumes and slopes has 3 methods. Of the 8 that aren't close to zero, they agree on every sign, and their range is a median 12% of the largest size.", "series_in_r²SCAN": {"hydrostatic_pressure": {"volume_change_%": [-1.5, 0.0, 1.5], "pressure_GPa": [3.24, 0.0, -3.05], "lowest_form": {"mean_distance_from_Sn_to_its_4_nearest_N_Å": [2.03, 2.037, 2.044], "mean_distance_from_an_empty_site_of_Al_to_its_neighbours_Å": [2.111, 2.139, 2.167]}, "saddle": {"mean_distance_from_Sn_to_its_4_nearest_N_Å": [2.024, 2.031, 2.038], "mean_distance_from_an_empty_site_of_Al_to_its_neighbours_less_any_that_has_left_its_site_Å": [2.015, 2.035, 2.056]}, "barrier_eV": [2.718, 2.714, 2.703]}, "biaxial_strain_on_(0 0 1)": {"strain_%": [-2.0, -1.0, 0.0, 1.0, 2.0], "stress_GPa": [-10.58, -5.08, 0.0, 4.68, 8.97], "volume_change_per_unit_strain": 1.45, "lowest_form": {"mean_distance_from_Sn_to_its_4_nearest_N_Å": [2.022, 2.029, 2.037, 2.045, 2.054], "mean_distance_from_an_empty_site_of_Al_to_its_neighbours_Å": [2.062, 2.1, 2.139, 2.174, 2.206]}, "saddle": {"mean_distance_from_Sn_to_its_4_nearest_N_Å": [2.02, 2.026, 2.031, 2.037, 2.043], "mean_distance_from_an_empty_site_of_Al_to_its_neighbours_less_any_that_has_left_its_site_Å": [1.986, 2.01, 2.035, 2.063, 2.088]}, "barrier_eV": [2.654, 2.691, 2.714, 2.719, 2.703]}, "uniaxial_stress_along_[1 0 0]_unless_another_is_named": {"strain_%": [-1.0, 0.0, 1.0], "stress_GPa": [-3.56, 0.0, 3.39], "volume_change_per_unit_strain": 0.52, "lowest_form": {"direction": ["[1 0 0]", null, "[1 1 0]"], "mean_distance_from_Sn_to_its_4_nearest_N_Å": [2.035, 2.037, 2.04], "mean_distance_from_an_empty_site_of_Al_to_its_neighbours_Å": [2.126, 2.139, 2.152]}, "saddle": {"direction": ["[1 0 0]", null, "[1 1 0]"], "mean_distance_from_Sn_to_its_4_nearest_N_Å": [2.029, 2.031, 2.032], "mean_distance_from_an_empty_site_of_Al_to_its_neighbours_less_any_that_has_left_its_site_Å": [2.026, 2.035, 2.045]}, "barrier_eV": [2.686, 2.714, 2.685]}}, "run_times": ["r²SCAN relaxation and search for lower states of the perfect supercell, in the DFT code (160 atoms): 79 s on 8 vCPUs (AMD EPYC).", "r²SCAN relaxation and search for lower states, in the DFT code (159 atoms): 91 s on 8 vCPUs (AMD EPYC).", "r²SCAN relaxations and searches for lower states under strain of the perfect supercell, in the DFT code, 4 runs (160 atoms): 119 to 241 s each on 8 vCPUs (AMD EPYC).", "r²SCAN relaxations and searches for lower states under strain, in the DFT code (159 atoms): 676 s on 8 vCPUs (AMD EPYC).", "r²SCAN saddle search and search for lower states, in the DFT code (159 atoms): 453 s on 8 vCPUs (AMD EPYC).", "r²SCAN saddle searches and searches for lower states under strain, in the DFT code (159 atoms): 576 s on 8 vCPUs (AMD EPYC).", "HSE06 relaxation and search for lower states of the perfect supercell, in the DFT code (160 atoms): 27 s on one H200.", "HSE06 relaxation and search for lower states, in the DFT code (159 atoms): 22 s on one H200.", "HSE06 saddle search and search for lower states, in the DFT code (159 atoms): 21 s on one H200.", "PBEsol relaxation and search for lower states of the perfect supercell, in the DFT code (160 atoms): 36 s on 8 vCPUs (AMD EPYC).", "PBEsol relaxation and search for lower states, in the DFT code (159 atoms): 57 s on 8 vCPUs (AMD EPYC).", "PBEsol saddle search and search for lower states, in the DFT code (159 atoms): 68 s on 8 vCPUs (AMD EPYC)."]}